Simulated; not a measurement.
{"material": "amorphous Si₅₆Al₃₀P₁₄ oxide", "nominal_atomic_percent": {"Al": 10.27, "O": 65.75, "P": 4.79, "Si": 19.18}, "how_its_cells_were_made": "The learned potential PET-MAD-S 1.6 cooled 6 melts of about 100 atoms (starting temperature 3900 to 4400 K) at 86 to 97 K/ps, with its pressure corrected to DFT's, to 45% of their starting temperature, and then to 300 K in a few ps. VASP, in r²SCAN+rVV10 without spin, then relaxed each glass's atoms and volume at 0 K. Springs kept the hot anions from pairing. So fast a quench leaves more disorder than a real glass has, and the composition may really crystallise or unmix.", "cells": 6, "density": {"method": "The volume that VASP's r²SCAN+rVV10 gave after the learned potential's quench.", "known_error": "It was 4% from the measured density (root mean square) in 45 oxide glasses and dense films.", "g_per_cm3": 2.35}, "thermal_conductivity": {"method": "Calculated by the harmonic theory of Allen and Feldman, in r²SCAN+rVV10 without spin, by our plane-wave PAW DFT code. That relaxed each cell's atoms again at its volume, to 0.003 eV/Å, and found its force constants by perturbation theory, at 500 eV and Γ. They were interpolated to 4×4×4 wavevectors, with the long-ranged forces of the Born charges. A mode's diffusivity sums its couplings to the others by the heat flux, and we gave that sum's delta function a Gaussian's standard deviation of 1.5 meV, which is four spacings of the lower half of the modes. The modes have Bose–Einstein statistics, and the structure is frozen at every temperature. Anharmonicity, the long free paths of sound waves, any electrons' heat and a film's interfaces are left out.", "known_error": "It usually reads low, and it failed its check on films. For about 55 bulk oxide glasses at room temperature, it gave a median 0.8 of the measured value, and 0.65 to 1.1 for eight in ten. About a quarter of those were measured as diffusivities, which we multiplied by our own heat capacities. For 19 oxide and nitride films the median was 0.8 too, but that range was 0.5 to 1.6, and it predicted the changes between one laboratory's films no better than assuming none. In–Zn and In–Ga–Zn oxides read 0.45 to 0.75, and no oxide of Hf or Zr could be checked. Other temperatures are nearly unchecked, and the cold values can be much lower still, as Si₃N₄'s was at 100 K.", "numerical_tests": "In tests on three to fourteen oxide cells each, other k-points, a higher cutoff or HSE06 moved the value at 300 K by under 2%. Twice the atoms moved Al₂O₃'s by 2%, and SiO₂'s by −1 ± 8%. VASP's force constants, with our own sum, agreed within 3% in two cells.", "at_300_k_w_per_m_k": 0.899, "its_standard_error_over_the_cells": 0.03, "by_cell_at_300_k_w_per_m_k": {"1": 0.966, "2": 0.948, "3": 0.931, "4": 0.813, "5": 0.807, "6": 0.927}, "thermal_diffusivity_at_300_k_mm2_per_s": 0.514, "by_temperature_w_per_m_k": {"100 K": 0.45, "150 K": 0.623, "200 K": 0.744, "250 K": 0.832, "300 K": 0.899, "400 K": 0.99, "500 K": 1.05, "600 K": 1.09}}, "minimum_thermal_conductivity": {"method": "Cahill and Pohl's formula, for comparison, with the speeds of sound from Voigt's averages of VASP's r²SCAN+rVV10 elastic constants. For those a learned potential proposed how the ions follow a strain.", "known_error": "For about 75 oxides and nitrides, the value at 300 K was a median 1.0 times the measured one, and 0.7 to 1.6 for eight in ten. Such cells' Young's moduli average about a fifth under the measured ones, so the speeds are probably a tenth low.", "longitudinal_and_transverse_speeds_km_per_s": [5.99, 3.54], "at_300_k_w_per_m_k": 1.1, "at_high_temperature_w_per_m_k": 1.2}, "thermodynamics": {"method": "Our harmonic sums over the same r²SCAN+rVV10 modes of our DFT code, at constant volume.", "known_error": "They weren't checked against measurements. They leave out anharmonicity, expansion, the glass transition and the configurational entropy.", "heat_capacity_j_per_g_k": {"100 K": 0.265, "150 K": 0.418, "200 K": 0.547, "250 K": 0.655, "300 K": 0.745, "400 K": 0.882, "500 K": 0.975, "600 K": 1.04}, "vibrational_entropy_at_300_k_j_per_k_and_mole_of_atoms": 14.3, "zero_point_energy_mev_per_atom": 102.0}, "vibrations": {"method": "Our sums over the same harmonic r²SCAN+rVV10 modes and Allen–Feldman diffusivities of our DFT code, with the cells pooled. A participation ratio is 1 where all atoms share a mode's energy equally.", "known_error": "They weren't checked against measurements. In four cells of various glasses, VASP's wavenumbers agreed within about 5 cm⁻¹ (root mean square). So small a cell describes the lowest band poorly, and overstates a localised mode's participation ratio.", "columns": ["per cent of the modes", "their mean diffusivity in mm²/s", "per cent of the conductivity at 300 K", "their mean participation ratio at Γ", "per cent of the infrared intensity at Γ, by the Born charges of every cell"], "by_wavenumber_per_cm": {"0 to 100": [5.9, 0.945, 17.9, 0.49, 0.1], "100 to 200": [11.9, 0.769, 28.4, 0.5, 0.5], "200 to 300": [12.2, 0.577, 20.3, 0.47, 1.4], "300 to 400": [13.0, 0.421, 14.1, 0.46, 5.3], "400 to 500": [11.3, 0.309, 7.8, 0.44, 10.3], "500 to 600": [6.4, 0.301, 3.6, 0.39, 3.9], "600 to 700": [6.6, 0.343, 3.4, 0.35, 5.5], "700 to 800": [7.6, 0.24, 2.2, 0.29, 6.4], "800 to 900": [4.5, 0.125, 0.6, 0.17, 6.1], "900 to 1000": [2.5, 0.054, 0.1, 0.07, 6.8], "1000 to 1100": [7.7, 0.154, 0.6, 0.17, 31.1], "1100 to 1200": [7.2, 0.255, 0.7, 0.2, 17.5], "1200 to 1300": [3.0, 0.246, 0.2, 0.13, 4.6], "1300 to 1400": [0.2, 0.069, 0.0, 0.03, 0.6]}}, "dielectric_response": {"method": "Perturbation theory in r²SCAN+rVV10 by our DFT code, on a shifted 2×2×2 mesh, with the ions' part from the harmonic modes at Γ. One soft mode can dominate that part in a cell, so these are medians over every cell.", "known_error": "These weren't themselves checked against measurements. In 356 oxide cells both constants were a median 2% above those of a method in VASP, whose static constant erred by about 25% against measured oxides. That one was 1.6 to 1.8 times too high for five of nine films with much La or Zr, and only 0.4 to 0.6 of the four highest measured constants, those of Nb₂O₅, SrTa₂O₆, LaLuO₃ and a bismuth borate.", "electronic_dielectric_constant": 2.23, "static_dielectric_constant": 4.41, "mean_born_charges_e": {"Al": 2.72, "O": -1.61, "P": 3.49, "Si": 3.2}}, "run_times": ["r²SCAN+rVV10 relaxation, perturbation theory with a field and Allen–Feldman sums in our DFT code, 6 runs (97 to 102 atoms): 348 to 585 s each on 16 vCPUs (AMD EPYC, Intel Xeon)."]}